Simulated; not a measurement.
{"formula": "EuNi2GeSi", "space_group": "I4mm", "property": "magnetic ground state among collinear orders", "method": {"name": "r²SCAN", "program": "dft", "known_error": "On compounds whose moments are Eu's in our tests, it told rightly whether a magnet has a net moment or is an antiferromagnet in 40 of 65, gave a net moment to 25 of the 51 antiferromagnets, and gave moments to all 6 that have no magnetic order. Its competing phases and elements may have used any of our builds. Put on one zero, their energies agreed within 0.13 meV per atom in nine of ten, but about one magnetic run in fifty ended in another state."}, "notes": ["The moments are spins alone, and a site's is that within a sphere whose radius is about 0.4 of its atom's shortest bond.", "r²SCAN puts Eu's filled 4f levels too high, which narrows the gap of a compound of divalent Eu or closes it, and its volume can be 5% too small. It also binds trivalent Eu too weakly, by about 0.6 eV for each Eu atom beyond its usual error, in our test against measurement.", "r²SCAN can choose the wrong magnetic order in a metal."], "caution": "Some of these results are doubtful; see the notes after them.", "values": {"magnetic_order": "antiferromagnetic", "kind_of_order_is_decided_in_this_method": true, "net_moment_μB_per_formula_unit": 0.0, "site_moments_μB": {"Eu": [6.68, -6.68]}, "list_of_orders": [{"order": "the ground state's order (spins opposed in all of the Eu–Eu pairs at 4.05 Å, half at 5.70 Å and none at 5.73 Å)", "energy_meV_per_magnetic_atom": -16.4}, {"order": "spins opposed in none of the Eu–Eu pairs at 4.05 Å, all at 5.70 Å and none at 5.73 Å", "energy_meV_per_magnetic_atom": -13.7}, {"order": "spins opposed in half of the Eu–Eu pairs at 4.05 Å, half at 5.70 Å and all at 5.73 Å", "energy_meV_per_magnetic_atom": -1.6}, {"order": "parallel spins", "energy_meV_per_magnetic_atom": 0}]}, "structure": {"cell": {"a": 4.05, "c": 9.871}, "sites": [["Eu", "2a", 0, 0, 0], ["Ni", "4b", 0, 0.5, 0.2451], ["Ge", "2a", 0, 0, 0.3694], ["Si", "2a", 0, 0, 0.6363]], "relaxed_in": "r²SCAN", "starting_structure": "a calculated one from the Materials Project"}, "ground_state": {"method": "r²SCAN", "program": "dft", "energy_above_hull_meV_per_atom": 22}, "notes_on_the_results": {"notes": ["By their coarse meshes of k-points, the list's energies can be several meV off.", "Spins are opposed in all of the Eu–Eu pairs at 4.05 Å and in half at 5.71 Å. The spins form alternating (110) layers, 2.9 Å apart.", "This is the lowest state found from four collinear starts. The list's distances and energies, per Eu, are from rougher runs with fewer k-points, on the structure relaxed from parallel spins. With the two compared states relaxed and with the full k-points, this state lies 18.2 meV per Eu below parallel spins."]}}